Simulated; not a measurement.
{"layers_of": "N", "formula": "N", "series": "Only the coverage changes.", "face": "CoAl(110)", "about": "Part of a network of reactions for the thermal atomic layer deposition of CoAl on itself. The slab was cut from the crystal at rev-vdW-DF2's lattice (a = 2.839 Å), and is 6.2 Å thick, with its lowest 50% of atoms held and Al and Co outermost. It's the face that NiAl and RhAl have lowest in rev-vdW-DF2, and its surface energy is 5% above that of CoAl's own lowest, (210), at the middle of the film's range of chemical potentials. In rev-vdW-DF2's tests of this slab with Cl, CO and an adatom, a finer k-mesh than the energies' moved an energy of adsorption by up to 0.02 eV (0.8%), a wider cell (where the site was the same) by 0.006 eV (0.3%), and more held layers by 0.04 eV (1.9%), where the percentages are of those energies' mean size. The clean slab has no moment in rev-vdW-DF2, but r²SCAN+rVV10 has a magnetic state that is 41 meV an atom lower, which isn't used.", "method": "Plane-wave PAW DFT in our DFT code. rev-vdW-DF2 made the structures and vibrations, from starts that learned potentials proposed, and r²SCAN+rVV10, optB88-vdW and RPBE are single points on those structures. optB88-vdW is close kin to rev-vdW-DF2, so their agreement shows little. RPBE has no dispersion, so it binds large fragments too weakly, to the slab and to each other. A star marks what is adsorbed. Energies are electronic, with no zero-point energy unless they say so. PET-MAD ran with D3 dispersion. The slab is Al32Co32, with its lowest 32 atoms held, in a cell of 0.91 nm² by 20 Å, with a dipole correction. Its k-mesh is 2×2 shifted for structures and 3×3 shifted for energies, which are extrapolated from a Gaussian smearing of 0.2 eV. Each energy had a search for lower electronic states. rev-vdW-DF2's also tested for a magnet, and the other methods have spin only where it found one. Each layer is the lowest that was found with every copy whole and touching the slab, and with no atom of the slab over about 1.8 Å from its site. It has to repeat with the cell, so an order that doesn't fit is missed. Copies may not come within bonding distance, of about 1.25 single bonds, except by metal, Si or B atoms, or as bare P. Nothing here tests a layer against breaking up, or against a compound of the film.", "known_errors": ["Against 9 binding energies of H, O and small molecules on Ru, Rh and Ir, derived from measurements, the mean absolute error was 0.33 eV (29% of the mean size) in rev-vdW-DF2, 0.49 (43%) in r²SCAN+rVV10, 0.33 (29%) in optB88-vdW and 0.29 (25%) in RPBE. In rev-vdW-DF2, all of them were too strong. RPBE's error is mostly that of NH₃ and two alkanes, which it binds too weakly or not at all. In rev-vdW-DF2, 7 differences between them of over 0.2 eV (0.61 on average) were 25% off, and 100% had the right sign. So rev-vdW-DF2 missed our pass mark (0.2 eV and 25%, with differences under 50% off and 85% right in sign). Trends between faces are barely tested. No measured case had a halogen, a precursor or a large ligand, or was on Mo or a compound.", "Against the 7 densest layers seen in vacuum on Ru and Rh, the mean absolute error was 0.10 of a layer (17% of the mean size) in rev-vdW-DF2, 0.14 (23%) in r²SCAN+rVV10, 0.10 (17%) in optB88-vdW and 0.08 (14%) in RPBE. Ours end where one more molecule binds by under 30 kT, partly at assumed temperatures, and Cl's and Br's were 56% and 31% too dense in rev-vdW-DF2, though slow sticking may limit the measured ones. Against 2 measured falls of binding with coverage on Ru, the mean absolute error was 0.18 eV (41% of the mean size) in rev-vdW-DF2, 0.15 (34%) in r²SCAN+rVV10, 0.18 (40%) in optB88-vdW and 0.07 (16%) in RPBE. So rev-vdW-DF2 met our pass mark (20% in the layers, and 0.2 eV and 50% in the falls). No measured case was of a large ligand, or on Mo or a compound.", "For 42 random fragments and faces, a search twice as long from another seed differed by 0.010 eV a copy on average over 216 counts (4% of their mean change with coverage), and 0.24 at worst, where no atom of the slab had moved by over 0.8 Å. Where one had, it was 0.037 eV a copy on average over 69 counts (11% of their mean change with coverage), and 0.23 at worst.", "In 54 random cases with no spin in the narrower cells, VASP's r²SCAN+rVV10 gave the changes in a copy's mean energy with coverage within 0.011 eV of this program's on average (2.4% of their mean size), and 0.05 eV at worst."], "search": "At each count the learned potential PET-MAD began 64 to 112 relaxations, of ordered and random arrangements and of changes to the lowest. Another learned potential also ranked the lowest, with short anneals. DFT relaxed up to 4 of each count, and a lower one may exist.", "reaction": "½ N2(g) → N*", "how_to_read": "A further copy's energy is the mean for those added since the row before. Structures have z from the clean slab's highest atom. Only the last listed copy vibrates, with everything else still, and it needn't be a typical one.", "clean_face_in_rev-vdW-DF2": {"sides_Å": [[9.83, 0.0], [-3.28, 9.27]], "repeats_of_its_smallest_cell": 8, "work_function_eV": 5.0, "highest_atoms_Å": "Al 4.92 6.95 -2.12; Al 0.00 6.95 -2.12; Al 3.28 4.64 -2.12; Al 6.56 2.32 -2.12; Al -1.64 4.64 -2.12; Al 1.64 2.32 -2.12; Al 1.64 9.27 -2.12; Al -3.28 9.27 -2.12; Co 5.74 4.64 -2.14; Co 0.82 4.64 -2.14; Co 4.10 2.32 -2.14; Co 4.10 9.27 -2.14; Co -0.82 2.32 -2.14; Co -0.82 9.27 -2.14; Co 2.46 6.95 -2.14; Co -2.46 6.95 -2.14; Al 6.56 5.80 0.00; Al 1.64 5.79 0.00; Al 4.92 3.48 0.00; Al 8.19 1.16 0.00; Al 0.00 3.48 0.00; Al 3.28 1.16 0.00; Al 3.28 8.11 0.00; Al -1.64 8.11 0.00; Co 4.10 5.80 -0.20; Co -0.82 5.80 -0.20; Co 2.46 3.48 -0.20; Co 5.74 1.16 -0.20; Co 7.37 3.48 -0.20; Co 0.82 1.16 -0.20; Co 0.82 8.11 -0.20; Co 5.73 8.11 -0.20"}, "layers": [{"copies": 1, "per_nm²": 1.1, "each_further_copy_eV": {"rev-vdW-DF2": -0.8, "r²SCAN+rVV10": -0.97, "optB88-vdW": -0.76, "RPBE": -0.19, "range": "0.78 eV, 115% of their mean size (0.21 eV without RPBE)", "signs": "agree"}, "in_rev-vdW-DF2": {"copies_by_their_bonds": {"N to 3 Al and 2 Co": 1}, "bonds_to_the_slab_Å": {"N–Al": "2.02 to 2.42", "N–Co": "1.76"}, "mean_bader_charge_e": -1.69, "work_function_eV": 4.96, "largest_move_of_a_slab_atom_Å": 0.28, "the_last_copy's_wavenumbers_cm-1": "339 456 770", "structure_Å": "N 6.56 2.32 0.34"}}, {"copies": 4, "per_nm²": 4.4, "each_further_copy_eV": {"rev-vdW-DF2": -0.4, "r²SCAN+rVV10": -0.5, "optB88-vdW": -0.39, "RPBE": 0.05, "range": "0.55 eV, 164% of their mean size (0.11 eV without RPBE)", "signs": "differ, but only by RPBE's"}, "mean_of_all_copies_eV": {"rev-vdW-DF2": -0.5, "r²SCAN+rVV10": -0.62, "optB88-vdW": -0.48, "RPBE": -0.01}, "in_rev-vdW-DF2": {"copies_by_their_bonds": {"N to 2 Al and 2 Co": 2, "N to 1 Al and 2 Co": 2}, "bonds_to_the_slab_Å": {"N–Al": "1.85 to 1.92", "N–Co": "1.75 to 1.83"}, "to_the_nearest_other_copy_Å": "3.27", "mean_bader_charge_e": -1.5, "work_function_eV": 5.21, "moment_of_the_cell_μB": 1.6, "largest_move_of_a_slab_atom_Å": 0.46, "the_last_copy_is_bonded": "N to 1 Al and 2 Co", "the_last_copy's_wavenumbers_cm-1": "465 510 596", "structure_Å": "N 5.02 6.89 0.50; N 6.45 2.38 0.50; N 2.09 8.60 0.99; N -0.45 0.67 0.99"}}, {"copies": 6, "per_nm²": 6.6, "each_further_copy_eV": {"rev-vdW-DF2": -0.15, "r²SCAN+rVV10": -0.21, "optB88-vdW": -0.15, "RPBE": 0.32, "range": "0.53 eV, 255% of their mean size (0.06 eV without RPBE)", "signs": "differ, but only by RPBE's"}, "mean_of_all_copies_eV": {"rev-vdW-DF2": -0.38, "r²SCAN+rVV10": -0.48, "optB88-vdW": -0.37, "RPBE": 0.1}, "in_rev-vdW-DF2": {"copies_by_their_bonds": {"N to 1 Al and 2 Co": 4, "N to 2 Al and 2 Co": 2}, "bonds_to_the_slab_Å": {"N–Al": "1.84 to 1.90", "N–Co": "1.76 to 1.87"}, "to_the_nearest_other_copy_Å": "3.27 to 3.32", "mean_bader_charge_e": -1.44, "work_function_eV": 5.45, "moment_of_the_cell_μB": 2.6, "largest_move_of_a_slab_atom_Å": 0.49, "the_last_copy_is_bonded": "N to 1 Al and 2 Co", "the_last_copy's_wavenumbers_cm-1": "472 529 603", "structure_Å": "N 8.99 0.17 0.96; N 2.04 8.62 0.94; N -0.80 4.46 0.96; N 6.48 2.38 0.58; N 1.72 2.25 0.58; N 2.87 5.29 0.94"}}, {"copies": 8, "per_nm²": 8.8, "mean_of_all_copies_eV": {"rev-vdW-DF2": -0.26, "r²SCAN+rVV10": -0.36, "optB88-vdW": -0.33, "RPBE": 0.27}, "in_rev-vdW-DF2": {"copies_by_their_bonds": {"N to 2 Al and 1 Co": 3, "N to 2 Al and 3 Co": 3, "N to 2 Al and 2 Co": 2}, "bonds_to_the_slab_Å": {"N–Al": "1.79 to 1.89", "N–Co": "1.77 to 2.13"}, "to_the_nearest_other_copy_Å": "2.74 to 3.10", "copies_under_a_slab_atom": 3, "mean_bader_charge_e": -1.77, "work_function_eV": 4.81, "moment_of_the_cell_μB": 4.33, "largest_move_of_a_slab_atom_Å": 1.16, "the_last_copy_is_bonded": "N to 2 Al and 3 Co", "the_last_copy's_wavenumbers_cm-1": "373 614 722", "structure_Å": "N 3.14 6.49 1.16; N 3.44 2.89 1.04; N -0.07 1.81 1.19; N 6.51 2.49 1.10; N 4.22 9.27 0.08; N 0.91 4.70 -0.02; N -0.27 6.94 1.18; N 2.37 0.02 -0.07"}}, {"copies": 10, "per_nm²": 11.0, "mean_of_all_copies_eV": {"rev-vdW-DF2": -0.29, "r²SCAN+rVV10": -0.41, "optB88-vdW": -0.37, "RPBE": 0.25}, "in_rev-vdW-DF2": {"copies_by_their_bonds": {"N to 2 Al and 1 Co": 4, "N to 2 Al and 3 Co": 4, "N to 2 Al and 2 Co": 2}, "bonds_to_the_slab_Å": {"N–Al": "1.79 to 1.85", "N–Co": "1.81 to 2.06"}, "to_the_nearest_other_copy_Å": "2.79 to 3.18", "copies_under_a_slab_atom": 4, "mean_bader_charge_e": -1.82, "work_function_eV": 4.62, "moment_of_the_cell_μB": 0.0, "largest_move_of_a_slab_atom_Å": 1.14, "the_last_copy_is_bonded": "N to 2 Al and 3 Co", "the_last_copy's_wavenumbers_cm-1": "366 576 738", "structure_Å": "N 3.24 6.47 1.16; N 6.60 7.43 1.16; N 3.32 2.80 1.16; N -0.04 1.84 1.16; N 6.56 2.32 1.30; N 5.66 4.62 0.01; N 4.18 9.29 0.01; N 0.90 4.65 0.01; N 0.00 6.95 1.30; N 2.38 -0.01 0.01"}}, {"copies": 12, "per_nm²": 13.2, "mean_of_all_copies_eV": {"rev-vdW-DF2": -0.17, "r²SCAN+rVV10": -0.29, "optB88-vdW": -0.24, "RPBE": 0.39}, "in_rev-vdW-DF2": {"copies_by_their_bonds": {"N to 2 Al and 2 Co": 4, "N to 2 Al and 1 Co": 4, "N to 2 Al and 3 Co": 4}, "bonds_to_the_slab_Å": {"N–Al": "1.78 to 1.89", "N–Co": "1.82 to 2.06"}, "to_the_nearest_other_copy_Å": "2.70 to 3.11", "copies_under_a_slab_atom": 4, "mean_bader_charge_e": -1.78, "work_function_eV": 4.55, "moment_of_the_cell_μB": 0.0, "largest_move_of_a_slab_atom_Å": 1.22, "the_last_copy_is_bonded": "N to 2 Al and 3 Co", "the_last_copy's_wavenumbers_cm-1": "374 627 696", "structure_Å": "N -1.64 4.63 0.44; N 4.92 0.00 0.43; N 3.21 6.50 1.19; N 6.62 7.41 1.19; N 3.34 2.77 1.19; N -0.07 1.86 1.19; N 6.55 2.32 1.32; N 5.53 4.64 0.01; N 4.30 9.26 0.01; N 1.02 4.63 0.01; N 0.00 6.95 1.32; N 2.25 0.01 0.01"}}], "denser_layers": "With 13 copies PET-MAD's relaxations left no such layer: two copies came within bonding distance (32 starts). DFT didn't try that count. So the last row is where the search ended, and a real layer may saturate before or after it.", "unevenness": "In rev-vdW-DF2 these counts lie above patches of a thinner and a denser layer: 8 (0.56 eV a cell). Either the copies gather into islands, or the denser layer rebuilds the face, or the cell or the search missed a lower arrangement.", "whether_the_methods_agree_on_further_copies": {"margin_eV": 0.05, "on_each_member's_sign": {"agree": 1, "disagree": 2}, "on_each_pair's_order": {"agree": 3, "disagree": 0}}, "doubts": ["Some of these results are doubtful; see the notes after them."], "notes_on_the_results": {"doubts": ["The layer of 4 has a moment, but r²SCAN+rVV10 would make the whole slab a magnet. So that method ran without spin, and its energy includes rev-vdW-DF2's change with spin, of -0.01 eV.", "The layer of 4 had the program's warning on its electronic state: unconfirmed state.", "The layer of 6 has a moment, but r²SCAN+rVV10 would make the whole slab a magnet. So that method ran without spin, and its energy includes rev-vdW-DF2's change with spin, of -0.01 eV.", "The layer of 6 had the program's warning on its electronic state: unconfirmed state.", "The layer of 8 has a moment, but r²SCAN+rVV10 would make the whole slab a magnet. So that method ran without spin, and its energy includes rev-vdW-DF2's change with spin, of -0.06 eV.", "The layer of 10 has a moment, but r²SCAN+rVV10 would make the whole slab a magnet. So that method ran without spin, and its energy includes rev-vdW-DF2's change with spin, of -0.18 eV.", "The layer of 12 has a moment, but r²SCAN+rVV10 would make the whole slab a magnet. So that method ran without spin, and its energy includes rev-vdW-DF2's change with spin, of -0.04 eV.", "With 8, 10, 12 in the cell, atoms of the slab move by up to 1.2 Å, which the listed structures don't show. So those energies include a lifting of atoms or a rebuilding of the face, which wasn't searched for itself. They can lie several eV a cell above the lowest, so no further copy's energy is listed between such a row and the next."]}, "run_times": ["a search for a fragment's layers with the learned potential PET-MAD (80 atoms): 1,536 s on 16 vCPUs (AMD EPYC).", "anneals by molecular dynamics, and relaxations with a learned potential, and not DFT, 6 runs (65 to 76 atoms): 81 to 122 s each on one shared H100.", "relaxations with a learned potential, and not DFT, 6 runs (65 to 76 atoms): 1 to 2 s each on one shared H100.", "rev-vdW-DF2 relaxation of a slab in our DFT code, 26 runs (64 to 76 atoms): 17 to 169 s each on 16 vCPUs (AMD EPYC).", "rev-vdW-DF2 single point on a slab in our DFT code, with a search for lower electronic states, 14 runs (64 to 76 atoms): 13 to 963 s each on 16 vCPUs (AMD EPYC).", "r²SCAN+rVV10 single point on a slab in our DFT code, with a search for lower electronic states, 7 runs (64 to 76 atoms): 79 to 144 s each on 16 vCPUs (AMD EPYC).", "optB88-vdW single point on a slab in our DFT code, with a search for lower electronic states, 7 runs (64 to 76 atoms): 28 to 2,078 s each on 16 vCPUs (AMD EPYC).", "RPBE single point on a slab in our DFT code, with a search for lower electronic states, 7 runs (64 to 76 atoms): 27 to 607 s each on 16 vCPUs (AMD EPYC).", "rev-vdW-DF2 force constants of an adsorbate by finite differences in our DFT code, 6 runs (65 to 76 atoms): 48 to 188 s each on 16 vCPUs (AMD EPYC)."]}